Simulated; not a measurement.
{"title": "Diffusion of Ag through TaC, by C vacancies", "series": ["Ag in conducting carbides, on a non-metal's site", "Guests in TaC, on the C site"], "method": "Plane-wave PAW DFT in our DFT code, in a neutral periodic cell of the ideal crystal, of fixed size, at 0 K, with no zero-point energy or spin–orbit coupling. The learned potential PET-OMat-S 1.0 proposed starting structures, and gives none of the values. r²SCAN relaxed them with quicker settings: a 2×2×2 k-mesh, a smearing of 0.2 eV, coarser grids, larger cores for a host's late metals, and plane waves that fade out around 390 eV. r²SCAN's energies are single points at those structures, on a 5×5×5 mesh (interpolated from a coarser one) with that cutoff at 450 eV and a search for lower electronic and magnetic states, and are extrapolated from a smearing of 0.1 eV to none. PBEsol, RPBE and optB86b-vdW gave single points on the coarse mesh, with spin only where r²SCAN has moments and with those structures stretched to each one's own lattice, and take r²SCAN's correction for the mesh. HSE06 did likewise at r²SCAN's lattice, for r²SCAN's lowest form and highest saddle alone, though a hybrid on so coarse a mesh is unreliable in a conductor. Tantalum has 13 valence electrons.", "search": "The potential found 10 forms and tried 85 paths between them. r²SCAN then made 11 relaxations, screened the saddles that could matter by single points, and made 3 climbing-image elastic bands, from bent starts. No saddle's vibrations were calculated. The search allows one vacancy, within 5.7 Å of the guest, and at most one host atom on a wrong site, so it leaves out clusters of vacancies. This is diffusion through the perfect lattice, while in a real film grain boundaries are often much faster.", "definitions": "The migration barrier is the highest saddle of the lowest path found on which the guest can travel without end, over the defect's lowest form. The pair has to travel as a whole, so the vacancy must also get round the guest, or leave it and come back. A binding energy is positive where the two attract. The activation energies are the highest saddle over the lone guest on its site, with and without the cost of making the vacancy, and hold at low temperature while few guests are paired. But where a vacancy costs less than the binding energy, most guests on these sites are paired in equilibrium, so the one with equilibrium vacancies counts from the pair, and equals the migration barrier. Clusters aren't allowed for. A guest that prefers another sort of site has to pay that difference too. A removed host atom goes to a reservoir at either of two limits. Each is where the host meets that pure element (body-centred cubic Ta; diamond) or, if that comes first, where the other element's vacancies cost nothing. Each method has its own limits, which are named as in r²SCAN. These are outer bounds, which ignore antisites, the host's other compounds and any that the guest would form. A relaxation volume is by how much the defect would swell a free crystal, and directions are on the conventional cell's three axes.", "known_errors": "Against measurements, the main method's activation energies with equilibrium vacancies, taken at a pure element's chemical potential or midway between the two and not at these records' narrower limits, were 51% off on average (2.25 eV, and at worst 101% too high, for Mo in MoSi₂) for 10 cases in TiC, ZrC, NbC, NiAl, MoSi₂, TiSi₂, CoSi₂ and TiN, and 9 were too high. That misses our mark for the values. The other functionals erred alike. The cell's size and the search's limits explain a part. The rest, which wasn't tested, is probably that real samples are off stoichiometry, and diffuse by clusters of defects or along boundaries. So diffusion in a real film may be many decades faster. The barrier wasn't checked apart from the other terms. In tests, a final mesh 1.6 times as dense moved 9 barriers by 0.01 eV on average (0.4% of their size, and 0.03 eV at most), and 21 vacancies' formation energies by 0.03 eV on average (1.4% of their size, and 0.13 eV at most). Cells of twice the size moved 14 barriers by 0.09 eV on average (3.0% of their size, and 0.39 eV at most), and 12 vacancies' formation energies by 0.07 eV on average (2.3% of their size, and 0.29 eV at most). VASP in our DFT code's place moved 7 barriers by 0.01 eV on average (0.3% of their size, and 0.02 eV at most), and 4 vacancies' formation energies by 0.01 eV on average (0.3% of their size, and 0.02 eV at most). The search can miss a lower path or form. Of 53 routes that a test searched again, twice as hard and with other potentials, 4 ended with a saddle or a resting form over 0.1 eV lower, and 2 with one that much higher, by up to 23% of the barrier. Binding energies are less sure in proportion. The denser mesh moved 7 of them by 0.03 eV on average (9% of their size, and 0.06 eV at most), and the larger cells moved 10 by 0.04 eV (10%, and 0.14 eV at most).", "host": {"name": "TaC", "structure": "rock salt", "space_group": "Fm-3m (225)", "r²SCAN lattice constants, Å": [4.462, 4.462, 4.462], "r²SCAN bulk modulus, GPa": 336, "supercell": "128 sites, at least 12.62 Å from their images", "formation energy, eV per atom": {"r²SCAN": -0.74, "PBEsol": -0.68, "RPBE": -0.65, "optB86b-vdW": -0.7}, "r²SCAN mean Bader charges, e": {"Ta": 2.01, "C": -2.01}, "r²SCAN chemical potentials, in eV from the pure elements'": {"Ta-rich (where C vacancies cost nothing)": {"Ta": -0.85, "C": -0.63}, "C-rich": {"Ta": -1.48, "C": 0.0}}}, "values": {"migration barrier, eV": {"r²SCAN": 3.3, "PBEsol": 3.27, "RPBE": 3.09, "optB86b-vdW": 3.29, "HSE06": 3.35}, "vacancy's formation energy, eV": {"against pure C": {"r²SCAN": 0.63, "PBEsol": 0.43, "RPBE": 0.42, "optB86b-vdW": 0.6}, "Ta-rich (where C vacancies cost nothing)": {"r²SCAN": 0.0, "PBEsol": 0.0, "RPBE": 0.0, "optB86b-vdW": 0.0}, "C-rich": {"r²SCAN": 0.63, "PBEsol": 0.43, "RPBE": 0.42, "optB86b-vdW": 0.6}}, "activation energy with equilibrium vacancies, eV": {"Ta-rich (where C vacancies cost nothing)": {"r²SCAN": 3.3, "PBEsol": 3.27, "RPBE": 3.09, "optB86b-vdW": 3.29}, "C-rich": {"r²SCAN": 3.82, "PBEsol": 3.59, "RPBE": 3.37, "optB86b-vdW": 3.77}}, "binding energy of the lowest pair, eV": {"r²SCAN": 0.11, "PBEsol": 0.11, "RPBE": 0.13, "optB86b-vdW": 0.12}, "activation energy at a fixed concentration of vacancies, eV": {"r²SCAN": 3.19, "PBEsol": 3.16, "RPBE": 2.96, "optB86b-vdW": 3.17}, "r²SCAN binding energy of a pair 5.46 Å apart, eV": 0.11, "the path's highest hop that moves the guest": {"in which": "the guest moves 3.02 Å", "its top over the lowest pair, eV": {"r²SCAN": 3.03, "PBEsol": 3.14, "RPBE": 2.92, "optB86b-vdW": 3.14}}, "directions": "That barrier is for travel in all three dimensions.", "agreement": "r²SCAN, PBEsol, RPBE and optB86b-vdW put the migration barrier from 3.09 to 3.30 eV, a spread of 6% of r²SCAN's value."}, "rates": {"about": "Each is log₁₀ of a rate in s⁻¹, as ν exp(−E/kT) with that functional's energy. ν is 11 THz, the frequency in a sine-shaped well of the limiting hop's r²SCAN height, length and mass. That leaves out the entropy and the number of equivalent hops, which can add two or more decades, and an error of 0.1 eV is 0.75 decades at 400 °C.", "one pair's passages over the highest saddle": {"100 °C": {"r²SCAN": -31.5, "PBEsol": -31.1, "RPBE": -28.7, "optB86b-vdW": -31.3}, "400 °C": {"r²SCAN": -11.7, "PBEsol": -11.4, "RPBE": -10.1, "optB86b-vdW": -11.5}, "800 °C": {"r²SCAN": -2.5, "PBEsol": -2.3, "RPBE": -1.5, "optB86b-vdW": -2.4}}}, "the lowest form, in r²SCAN": {"form": "The guest is on a site of C, 0.01 Å from its centre. Empty site: C (5.5 Å from the guest).", "guest's nearest atoms' distances, Å": {"Ta": [2.5, 2.5, 2.5, 2.5, 2.5, 2.51], "C": [3.15, 3.15, 3.15, 3.16, 3.16, 3.16, 3.16, 3.16, 3.17, 3.17, 3.17, 3.17]}, "guest's Bader charge, e": -0.85, "guest's Bader volume, Å³": 16.3, "guest's moment, μB": 0.0, "relaxation volume, Å³": 13.4, "atoms around the guest (x y z from it, Å)": "Ta 0.00 -2.50 -0.01; Ta -2.50 0.00 -0.01; Ta 0.02 0.02 -2.50; Ta 0.04 0.04 2.50; Ta 2.50 0.00 0.00; Ta 0.00 2.51 0.01; C -2.23 -2.23 -0.01; C 0.01 -2.23 2.23; C -2.23 0.01 2.23; C -2.23 0.00 -2.24; C 2.24 2.24 0.00; C 0.00 -2.23 -2.24; C 2.24 -2.23 0.00; C -2.23 2.24 0.00; C 2.24 0.01 2.24; C 0.01 2.24 2.24; C 2.24 0.00 -2.24; C 0.00 2.24 -2.24"}, "the highest saddle, in r²SCAN": {"on a hop in which": "an atom of C moves 3.14 Å", "that atom's nearest atoms' distances, Å": {"Ta": [2.01, 2.01, 2.13, 2.48], "Ag": [2.11], "C": [2.42]}, "guest's nearest atoms' distances, Å": {"C": [2.11], "Ta": [2.47, 2.48, 2.49, 2.5, 2.54, 2.55]}, "guest's Bader charge, e": -0.7, "guest's Bader volume, Å³": 15.3, "guest's moment, μB": 0.0, "relaxation volume, Å³": 18.4, "atoms around the guest (x y z from it, Å)": "C 1.27 0.85 1.46; Ta -2.47 0.02 -0.02; Ta 0.03 -2.48 -0.01; Ta 0.02 0.02 -2.49; Ta 0.10 2.50 0.01; Ta 2.54 0.04 -0.05; Ta -0.13 -0.09 2.54; C -2.18 2.25 0.02; C -2.21 -2.22 0.00; C -2.21 0.02 -2.23; C 0.03 -2.21 -2.23; C 2.26 -2.18 0.02; C 0.02 -2.20 2.26; C 0.04 2.27 -2.19; C 2.28 0.03 -2.23; C -2.24 0.01 2.26; C 2.36 2.36 -0.09"}, "path": {"about": "Energies here are r²SCAN's with the quicker settings, over form A, which is the lowest with the final ones. These hops can be repeated without end, and each round advances the guest by 1.58 Å along [1 -1 0] on average.", "forms": {"A": {"energy, eV": 0.0, "form": "The guest is on a site of C, 0.01 Å from its centre. Empty site: C (5.5 Å from the guest)."}, "B": {"energy, eV": 0.33, "form": "The guest is on a site of C, 0.07 Å from its centre. Empty site: C (3.1 Å from the guest)."}}, "hops": [{"from": "B", "to": "B", "in which": "the guest moves 3.02 Å", "top, eV": 3.04}, {"from": "B", "to": "B", "in which": "an atom of C moves 3.14 Å", "top, eV": 3.39}]}, "run_times": ["r²SCAN relaxation of the perfect supercell, in our DFT code (128 atoms): 65 s on 16 vCPUs (AMD EPYC).", "r²SCAN single points at the full cutoff, on the fine mesh with a search for lower electronic states, and on the coarse mesh, in our DFT code, 7 runs (127 to 128 atoms): 529 to 1,304 s each on 16 vCPUs (AMD EPYC, Intel Xeon).", "single points in PBEsol, RPBE, optB86b-vdW, in our DFT code, 4 runs (127 to 128 atoms): 106 to 733 s each on 8 vCPUs (AMD EPYC, Intel Xeon).", "relaxations of a reference crystal or molecule in each functional, in our DFT code, 8 runs (1 to 8 atoms): 5 to 21 s each on 8 vCPUs (AMD EPYC, Intel Xeon).", "a search for forms and paths with the learned potential PET-OMat-S 1.0, which only proposes structures (127 atoms): 2,336 s on 8 vCPUs (AMD EPYC).", "a stretch of the search for the lowest path, which is many r²SCAN relaxations and elastic bands, in our DFT code (127 atoms): 2,174 s on 16 vCPUs (AMD EPYC).", "single points in HSE06, in our DFT code (127 atoms): 45 s on one H200.", "a search for single sites' forms with the learned potential PET-OMat-S 1.0, which only proposes structures, 2 runs (127 to 128 atoms): 120 to 240 s each on 4 vCPUs (AMD EPYC, Intel Xeon).", "r²SCAN relaxations of one site, in our DFT code, 2 runs (127 to 128 atoms): 63 to 98 s each on 8 vCPUs (AMD EPYC)."]}